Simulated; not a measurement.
{"formula": "MnCr(PO4)2", "space_group": "P2_1/m", "property": "lattice thermal conductivity", "of": {"temperature_K": 300}, "method": {"name": "the phonons' Boltzmann equation with three-phonon, four-phonon and isotope scattering but none by spins, and wave-like tunnelling between branches, on forces from r²SCAN+U", "program": "The DFT code, phono3py 4.13 and FourPhonon 1.3, with our own scripts for the force constants", "known_error": "In our test of r²SCAN near 300 K on 44 crystals that are bonded in three dimensions, it lay typically 13% above single crystals' measured values and 50% above polycrystals', and one in ten was off by a factor of 2. None of those was a metal or a magnet, or held hydrogen."}, "notes": ["The conductivity is a mean over directions, for the perfect lattice as it is at 0 K, whether or not that survives to this temperature.", "The force constants were fitted to the forces in 70 randomly displaced supercells, with Born charges found by perturbation theory with PBEsol+U, on the crystal as relaxed in that, with a U of 2.8 eV on Cr and 3.9 eV on Mn.", "The forces are those of the antiferromagnetic state that was calculated, at 0 K. Heat that the spins carry is left out, and so is their scattering of phonons. That scattering would lower the lattice's part, above all where the spins are disordered. In our test at 300 K, MnF₂, MnO and MnTe, and NiO and Fe₂O₃ with a U, came out at 0.7 to 1.4 times their measured conductivities, but Cr₂O₃ at 3.4 times.", "The strongest bonds set the cubic forces' share, which says little of a loosely held atom.", "The carriers' medians are weighted by the heat that each mode carries, and that of the free path needn't be the product of the other two. These medians follow whichever modes still carry the heat, so more scattering can raise them.", "Branches are counted from the lowest at each wavevector.", "The phonons' mesh has 315 wavevectors, and a listed mode's share of the heat is that of all its equivalent wavevectors together. The modes nearest Γ also stand for the longer waves that the mesh misses, so their shares, and those of the lowest frequencies, depend on the mesh.", "Tunnelling between branches is in the conductivity, and is left out of the shares of the heat and of the medians.", "The crystal is taken as perfectly ordered, and any mixing of its elements on one kind of site, as in a solid solution, would usually lower the conductivity, and greatly if their masses differ widely.", "An element's sites are numbered in the order in which the structure lists them.", "The heat capacity and the diffusivity too are the vibrations' alone.", "Wavevectors q are in the reciprocal axes of the conventional cell.", "The remaining notes are on the crystal's structure and ground state.", "In our tests on oxides, the gap in r²SCAN with a U missed measured ones by 0.5 eV on average, and was about as often too wide as too narrow.", "r²SCAN+U can choose the wrong magnetic order, or give one to a crystal that really has none."], "structure": {"cell": {"a": 4.744, "b": 5.758, "c": 9.669, "beta": 91.8}, "sites": [["Mn", "2e", 0.0762, 0.25, 0.224], ["Cr", "2e", 0.4425, 0.25, 0.7262], ["P", "2e", 0.619, 0.25, 0.4101], ["P", "2e", 0.8914, 0.25, 0.9094], ["O", "2e", 0.2029, 0.25, 0.8854], ["O", "2e", 0.2977, 0.25, 0.3839], ["O", "2e", 0.6751, 0.25, 0.5648], ["O", "2e", 0.8378, 0.25, 0.0638], ["O", "4f", 0.2406, 0.5397, 0.6626], ["O", "4f", 0.2703, 0.5454, 0.1651]], "relaxed_in": "r²SCAN+U (U = 1.7 eV on Mn and 1 eV on Cr)", "starting_structure": "a calculated one from the Materials Project"}, "values": {"conductivity_W_per_m_K": 10, "conductivity_by_axis_W_per_m_K": {"a": 10, "b": 10, "c": 10}, "principal_conductivities_W_per_m_K": [9.0, 10, 12], "isotopically_pure_conductivity_W_per_m_K": 10, "conductivity_in_100_nm_grains_W_per_m_K": 6.0, "conductivity_by_axis_within_one_100_nm_grain_W_per_m_K": {"a": 6.1, "b": 6.4, "c": 5.5}, "frequency_below_which_heat_is_carried_in_100_nm_grains_cm-1": {"50%": 98, "90%": 220}, "percent_of_heat_by_the_lowest_three_branches_in_100_nm_grains": 62, "lattice_thermal_diffusivity_mm2_per_s": 4.3, "isochoric_heat_capacity_MJ_per_m3_K": 2.41, "heat_carriers": {"median_free_path_nm": 61, "median_speed_km_per_s": 3.8, "median_lifetime_ps": 15, "percent_of_heat_capacity_that_carries_half_the_heat": 0.78}, "frequency_below_which_heat_is_carried_cm-1": {"50%": 68, "90%": 164}, "percent_of_heat_by_frequency_cm-1": {"0 to 50": 31, "50 to 75": 24, "75 to 100": 14, "100 to 125": 13, "125 to 150": 6, "150 to 175": 3, "175 to 200": 2, "200 to 225": 1, "225 to 250": 1, "over 250": 4}, "percent_of_heat_by_branch": {"1": 21, "2": 34, "3": 21, "4": 7, "5": 5, "6": 1, "7 to 72": 11}, "modes_that_carry_the_most_heat": [{"branch": 3, "at": "q = (0, 0, 1/5)", "equivalent_wavevectors": 2, "frequency_cm-1": 45, "speed_km_per_s": 5.8, "lifetime_ps": 63, "percent_of_heat": 3.4}, {"branch": 2, "at": "q = (0, 1/7, 0)", "equivalent_wavevectors": 2, "frequency_cm-1": 35, "speed_km_per_s": 4.2, "lifetime_ps": 95, "percent_of_heat": 3.3}, {"branch": 2, "at": "q = (0, 1/7, 1/5)", "equivalent_wavevectors": 4, "frequency_cm-1": 50, "speed_km_per_s": 4.5, "lifetime_ps": 46, "percent_of_heat": 3.1}, {"branch": 2, "at": "q = (1/9, 1/7, 0)", "equivalent_wavevectors": 4, "frequency_cm-1": 48, "speed_km_per_s": 4.2, "lifetime_ps": 52, "percent_of_heat": 3.0}, {"branch": 3, "at": "q = (1/9, 0, 0)", "equivalent_wavevectors": 2, "frequency_cm-1": 49, "speed_km_per_s": 6.0, "lifetime_ps": 42, "percent_of_heat": 2.9}, {"branch": 2, "at": "q = (1/9, 0, 0)", "equivalent_wavevectors": 2, "frequency_cm-1": 32, "speed_km_per_s": 4.1, "lifetime_ps": 81, "percent_of_heat": 2.6}, {"branch": 2, "at": "q = (0, 0, 1/5)", "equivalent_wavevectors": 2, "frequency_cm-1": 28, "speed_km_per_s": 4.2, "lifetime_ps": 89, "percent_of_heat": 2.5}, {"branch": 1, "at": "q = (0, 0, 1/5)", "equivalent_wavevectors": 2, "frequency_cm-1": 27, "speed_km_per_s": 3.7, "lifetime_ps": 91, "percent_of_heat": 2.0}], "heat_capacity_weighted_anharmonic_linewidth_percent_of_frequency": 1.3, "cubic_forces_at_classical_thermal_displacements_percent_of_harmonic": 13, "four_phonon_percent_of_heat_carrying_phonons_scattering": 6, "tunnelling_percent_of_conductivity": 3}, "ground_state": {"method": "r²SCAN+U", "program": "dft", "energy_above_hull_meV_per_atom": 26, "magnetic_order": "antiferromagnetic"}, "notes_on_the_results": {"notes": ["The direction of the lowest principal value lies 40° from c.", "The conductivity would be 7% higher without four-phonon scattering, and unchanged in the relaxation-time approximation.", "Our own correction for the longest sound waves, which phono3py's mesh samples poorly, gives 15% of the conductivity.", "The grains' walls are taken to scatter every phonon. The conductivity in grains includes 0.34 W/(m K) of tunnelling, which was calculated again with the walls' scattering added to the modes' widths. The values by axis within one grain include tunnelling.", "Tunnelling isn't calculated again for the mean values without four-phonon scattering and with one isotope of each element, but is held at 0.33 W/(m K).", "By the fitted force constants, the lowest optical mode at Γ is 86 cm⁻¹, moving the atoms mostly along a, with 46% of its kinetic energy on O (18% on O6 and 14% on O5), 20% on P (12% on P2), 17% on Cr and 17% on Mn; and the lowest mode of the waves that double the cell, at q = (0, 0, 1/2), is 57 cm⁻¹, moving the atoms mostly along a, with 44% of its kinetic energy on O (14% on O6 and 11% on O5), 21% on P (13% on P2), 18% on Mn and 17% on Cr. A mode can be low because its atoms are heavy, so these shares needn't show which atom is held most loosely.", "A separate calculation of its harmonic spectrum, by frozen waves, found no imaginary mode at its own wavevectors."]}, "run_times": {"this_property": ["Drawing of randomly displaced supercells: 3 s on 4 vCPUs (AMD EPYC).", "r²SCAN+U single point, 74 runs (spin-polarised): from 19 s (72 atoms, 8 k-points) to 4.1 min (120 atoms, 2×2×2 k-mesh) on 16 vCPUs, summing to 1.8 h.", "PBEsol+U single point, 4 runs (24 atoms, spin-polarised): from 20 s (24 k-points, light settings) to 36 s (36 k-points) on 4 vCPUs (Intel Xeon), summing to 1.9 min.", "PBEsol+U single point (24 atoms, 144 k-points, spin-polarised): 26 s on 16 vCPUs (Intel Xeon).", "PBEsol+U search for the lowest filling of the orbitals, 2 runs (24 atoms, 12 k-points, spin-polarised, light settings): 24 to 45 s each on 4 vCPUs (Intel Xeon).", "PBEsol+U relaxation (24 atoms, 36 k-points, spin-polarised, 6 steps): 35 s on 16 vCPUs (Intel Xeon).", "PBEsol+U single point with band energies, 2 runs (24 atoms, 144 k-points, spin-polarised): 45 s (bands at 10 k-points) and 50 s (bands at 93 k-points) on 16 vCPUs (Intel Xeon).", "PBEsol+U DFPT permittivity and Born charges with their ground state (24 atoms, 80 k-points, further k-points of its own for the field's response, spin-polarised): 3.9 min on 16 vCPUs (Intel Xeon).", "phono3py and FourPhonon, phonon Boltzmann transport with three-phonon scattering and randomly sampled four-phonon processes, after a fit of force constants to given forces (24 atoms, 315 three-phonon q-points): 7.8 min on 16 vCPUs (AMD EPYC).", "Together these used 32 vCPU-hours."]}}